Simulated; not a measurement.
{"molecule": "S(NH2)2", "what": "How diamidosulfur ionises, takes up an electron and breaks into ions, in the gas", "formula": "H4N2S", "ligands": {"NH2": "amido"}, "about": "Each species is calculated as one molecule in vacuum, in its lowest form found. Molecules are chosen to fill series, and some have never been made.", "series": ["The ions of M(NH2)2, in the gas", "The ions of SX2, in the gas", "Ions by the loss of NH2 from M(NH2)2, in the gas", "Ions by the loss of X from SX2, in the gas"], "method": {"program": "PySCF 2.15.1, with density fitting. Our own code converges most of its orbitals, by direct minimisation, moves the atoms, and does some of its sums in a faster order.", "structures": "Relaxed in ωB97X-D3(BJ) and def2-TZVP (def2-SVP on C and H past 12 atoms), with core potentials beyond Kr, and with diffuse s and p functions for an anion. Differences of its forces gave the harmonic vibrations. Hirshfeld's charges and spins rest on spherical, spin-restricted Hartree–Fock atoms in their ground configurations, with fractional fillings.", "search": "A neutral's shapes, conformers and spins were searched with the learned potential OrbMol-v2, and then with DFT. Each ion was relaxed in its likely spins, first in def2-SVP, from the neutral's structure, from forms that the potential proposed and, with up to 8 atoms, from stretched and bent ones. It's the lowest form that any start reached, even if its bonds changed. Other isomers weren't searched for, and may lie lower.", "energies": "Differences of single points on those structures, with all electrons and scalar relativity (X2C), in x2c-TZVPPall with diffuse s, p and d functions (on H, x2c-TZVPall with a diffuse s). Each electronic state is the lowest found in ωB97X-D3(BJ), and the other methods start from it. Open shells are unrestricted, and so is a singlet where that was found to lower it. The main method is ωB97M-V, whose VV10 term is added after convergence, and B2GP-PLYP is a double hybrid. Each species has the spin that is lowest in ωB97M-V, unless all three other functionals put another lower. PBE0, and r²SCAN more so, tend to spread a hole or an extra electron too widely, which makes such ions too stable. An anion counts only if it holds its electron, in ωB97M-V and at its own structure, since the energy of one that doesn't depends on the basis.", "CCSD(T)": "On BHandHLYP's determinant of the same state, in x2c-QZVPPall with diffuse s to f functions (on H, x2c-TZVPPall with diffuse s and p). The empty orbitals are cut to the natural ones with fillings over about 10⁻⁴, and MP2 adds the rest. The valence is correlated, with the outer core of groups 1 to 12 and the filled d shell of groups 13 and 14. It isn't extrapolated to a complete basis.", "shared_terms": "Every method's value includes the same spin–orbit shift, from two-component X2C with Boettger's screening, in a split-valence basis, with 30% exact and 70% non-collinear Slater exchange, whose spin part is scaled where a transition metal's spin would otherwise change. In tests that scaling itself lowered a state by up to 0.14 eV (2% of an ionisation energy), and which states had it isn't recorded. The shift can also miss much of a degenerate level's lowering, which matters most in small radicals of heavy metals. Adiabatic values and thresholds are for 0 K, with the same unscaled zero-point energies. Vertical ones have none. An affinity is positive where the anion lies below the neutral.", "neutrals_whose_search_was_refined_in_PBE0-D3(BJ)_in_dft": ["S(NH2)2", "H2NS", "NH2"]}, "checks_against_measurements": ["On 58 measured vertical ionisation energies of main-group molecules (all closed-shell, and mostly halides, hydrides and organics), ωB97M-V is off by a mean of 0.14 eV (1.3%), which passes the limit of 3% that was set beforehand, as do its trends. It had no case like this one, so this counts as unchecked.", "On 34 measured adiabatic ionisation energies of main-group molecules (mostly small hydrides, halides and alkyls, and none of Ga, In, Sn or Zn), ωB97M-V is off by a mean of 0.16 eV (1.6%), which passes the limit of 3% that was set beforehand, as do its trends. It had no case like this one, so this counts as unchecked.", "On 16 measured thresholds of dissociative ionisation (of halomethanes, three hydrides and three carbonyls), ωB97M-V is off by a mean of 0.25 eV (2.1%), which passes the limit of 3% that was set beforehand, as do its trends. It had no case like this one, so this counts as unchecked.", "Vertical affinities and the other thresholds have no check of their own."], "check_of_the_search": "120 of these molecules, of up to 25 atoms, were drawn at random and calculated again from other starts, with twice the search. Of 63 main-group ones, 59 kept their ionisation energies and adiabatic affinity within 0.05 eV (about 0.5% of an ionisation energy), and in 1 a value changed by over 0.2 eV or only one search found the ion. Of 57 with a transition metal, 54 kept their ionisation energies and adiabatic affinity within 0.05 eV (about 0.5% of an ionisation energy), and in none a value changed by over 0.2 eV or only one search found the ion.", "check_in_a_second_code": "Psi4 1.11 repeated ωB97M-V's single points for 56 small molecules drawn at random, from its own first guess and with no search for the electronic state. Of 99 adiabatic ionisation energies and affinities, 88 agree within 0.02 eV (about 0.2% of an ionisation energy, or 1% of an affinity), and 9 differ by over 0.1 eV. In 8 of those Psi4's total energies are the higher, as they would be if it stopped in a higher state. The median difference is 0.3 meV. ", "ionisation": {"vertical_ionisation_energy": {"eV": {"ωB97M-V": 9.14, "PBE0-D3(BJ)": 9.02, "r²SCAN-D4": 8.93, "B2GP-PLYP-D3(BJ)": 9.09, "CCSD(T)": 9.2}, "agreement": "They agree on its sign, and span 0.27 eV (3% of ωB97M-V's).", "of_which_eV": {"spin–orbit": 0.0}}, "adiabatic_ionisation_energy": {"eV": {"ωB97M-V": 8.03, "PBE0-D3(BJ)": 7.93, "r²SCAN-D4": 7.86, "B2GP-PLYP-D3(BJ)": 8.0, "CCSD(T)": 8.14}, "agreement": "They agree on its sign, and span 0.28 eV (3% of ωB97M-V's).", "of_which_eV": {"zero-point": -0.04, "spin–orbit": 0.0}}, "the_ion's_relaxation_from_the_neutral's_structure_in_ωB97M-V_eV": -1.07, "the_orbital_that_is_emptied_in_ωB97M-V": {"percent_on": {"S 3p": 90, "H 1s": 8}, "rms_radius_Å": 1.4, "without_that_electron_it_is_a": "doublet"}}, "attachment": {"notes": ["At the neutral's structure, S(NH2)2⁻ isn't bound in these calculations, so no vertical affinity is given.", "No form of S(NH2)2⁻ was found that holds its electron and lies less than 1 eV above S(NH2)2, in ωB97X-D3(BJ) and without zero-point energy.", "With its dipole of 3.0 D in ωB97M-V, the neutral may hold an electron very weakly at its own structure, farther out than these bases reach."]}, "breaking": {"a_threshold_is": "The least energy that an electron has to bring, for two parts at rest in their lowest forms. An ion can appear later than that, since no barrier or rate of breaking is calculated, and attachment happens only at the molecule's resonances, which aren't calculated either. A negative threshold means that the step gives out energy. To break a bond into neutrals or an ion pair, an electron usually has to excite the molecule first, which can take several eV more than the energy given. Only the breaks that are listed were calculated, and another, such as one within a ligand or the loss of H2 or HX, may need less.", "breaks": [{"parts": [{"species": "H2NS", "name": "aminosulfanyl radical", "spins": {"H2NS": "doublet", "H2NS⁺": "singlet", "H2NS⁻": "singlet"}, "in_ωB97M-V_eV": {"adiabatic ionisation energy": 8.66, "adiabatic electron affinity": 1.05}}, {"species": "NH2", "name": "amino radical", "spins": {"NH2": "doublet", "NH2⁺": "triplet", "NH2⁻": "singlet"}, "in_ωB97M-V_eV": {"adiabatic ionisation energy": 11.11, "adiabatic electron affinity": 0.67}}], "thresholds": [{"bond dissociation energy at 0 K": "S(NH2)2 → H2NS + NH2", "eV": {"ωB97M-V": 2.55, "PBE0-D3(BJ)": 2.48, "r²SCAN-D4": 2.33, "B2GP-PLYP-D3(BJ)": 2.42, "CCSD(T)": 2.5}, "agreement": "They agree on its sign, and span 0.22 eV (9% of ωB97M-V's).", "of_which_eV": {"zero-point": -0.27, "spin–orbit": 0.0}}, {"dissociative ionisation": "e⁻ + S(NH2)2 → H2NS⁺ + NH2 + 2 e⁻", "eV": {"ωB97M-V": 11.21, "PBE0-D3(BJ)": 11.35, "r²SCAN-D4": 11.25, "B2GP-PLYP-D3(BJ)": 11.15, "CCSD(T)": 11.11}, "agreement": "They agree on its sign, and span 0.24 eV (2% of ωB97M-V's).", "of_which_eV": {"zero-point": -0.23, "spin–orbit": 0.0}, "dissociation_energy_of_S(NH2)2⁺_into_these_in_ωB97M-V_eV": 3.18}, {"dissociative ionisation": "e⁻ + S(NH2)2 → H2NS + NH2⁺ + 2 e⁻", "eV": {"ωB97M-V": 13.66, "PBE0-D3(BJ)": 13.57, "r²SCAN-D4": 13.41, "B2GP-PLYP-D3(BJ)": 13.5, "CCSD(T)": 13.62}, "agreement": "They agree on its sign, and span 0.25 eV (2% of ωB97M-V's).", "of_which_eV": {"zero-point": -0.33, "spin–orbit": 0.0}, "dissociation_energy_of_S(NH2)2⁺_into_these_in_ωB97M-V_eV": 5.63}, {"dissociative attachment": "e⁻ + S(NH2)2 → H2NS⁻ + NH2", "eV": {"ωB97M-V": 1.5, "PBE0-D3(BJ)": 1.55, "r²SCAN-D4": 1.39, "B2GP-PLYP-D3(BJ)": 1.43, "CCSD(T)": 1.38}, "agreement": "They agree on its sign, and span 0.17 eV (11% of ωB97M-V's).", "of_which_eV": {"zero-point": -0.26, "spin–orbit": 0.0}}, {"dissociative attachment": "e⁻ + S(NH2)2 → H2NS + NH2⁻", "eV": {"ωB97M-V": 1.88, "PBE0-D3(BJ)": 1.94, "r²SCAN-D4": 1.8, "B2GP-PLYP-D3(BJ)": 1.78, "CCSD(T)": 1.77}, "agreement": "They agree on its sign, and span 0.17 eV (9% of ωB97M-V's).", "of_which_eV": {"zero-point": -0.28, "spin–orbit": 0.0}}, {"ion pair": "e⁻ + S(NH2)2 → H2NS⁺ + NH2⁻ + e⁻", "eV": {"ωB97M-V": 10.54, "PBE0-D3(BJ)": 10.81, "r²SCAN-D4": 10.72, "B2GP-PLYP-D3(BJ)": 10.5, "CCSD(T)": 10.39}, "agreement": "They agree on its sign, and span 0.42 eV (4% of ωB97M-V's).", "of_which_eV": {"zero-point": -0.25, "spin–orbit": 0.0}}]}], "notes": ["In ωB97M-V the lowest dissociative ionisation here is e⁻ + S(NH2)2 → H2NS⁺ + NH2 + 2 e⁻, at 11.21 eV. It's the lowest in the other methods too.", "In ωB97M-V the lowest dissociative attachment here is e⁻ + S(NH2)2 → H2NS⁻ + NH2, at 1.50 eV. It's the lowest in the other methods too."]}, "structures": [{"species": "S(NH2)2", "spin": "singlet", "in_ωB97X-D3(BJ)": {"parts": [{"part": "S", "count": 1, "Hirshfeld_charge_e": 0.04}, {"part": "NH2", "count": 2, "distances_Å": {"S–N": 1.675}, "Hirshfeld_charge_e": -0.02}], "angles_degrees": {"N–S–N": [110]}, "zero_point_energy_eV": 1.484, "harmonic_wavenumbers_cm⁻¹": "340 443 484 509 571 860 890 1074 1076 1619 1630 3558 3561 3662 3667", "atoms_Å": "S 0.000 0.000 0.000; N -1.593 0.380 0.351; H -1.810 1.362 0.442; H -2.046 -0.190 1.050; N 0.980 0.366 1.308; H 0.859 -0.204 2.132; H 1.098 1.346 1.520"}}, {"species": "S(NH2)2⁺", "spin": "doublet", "⟨S²⟩_in_ωB97M-V": 0.75, "starts_relaxed": {"by the learned potential": 22, "by DFT": 6}, "in_ωB97X-D3(BJ)": {"parts": [{"part": "S", "count": 1, "Hirshfeld_charge_e": 0.47, "Hirshfeld_spin": 0.56}, {"part": "NH2", "count": 2, "distances_Å": {"S–N": 1.61}, "Hirshfeld_charge_e": 0.26, "Hirshfeld_spin": 0.22}], "angles_degrees": {"N–S–N": [101]}, "zero_point_energy_eV": 1.444, "harmonic_wavenumbers_cm⁻¹": "99 318 391 421 499 946 967 1009 1092 1578 1593 3526 3536 3659 3660", "atoms_Å": "S 0.000 0.000 0.000; N -1.353 0.831 0.264; H -1.805 1.258 -0.536; H -1.913 0.661 1.093; N 0.675 0.050 1.461; H 0.694 0.912 1.994; H 1.353 -0.667 1.689"}}], "run_times": ["ωB97X-D3(BJ) relaxations of a neutral species, with its vibrations, and its single points in four functionals and with spin–orbit coupling, and its ions at that structure, its Hartree–Fock orbitals and its dipole in small fields, in PySCF, 3 runs (3 to 7 atoms): 36 to 199 s each on 4 vCPUs (AMD EPYC, Intel Xeon).", "CCSD(T) in a quadruple-zeta basis, in PySCF, 8 runs (3 to 7 atoms): 9 to 136 s each on 4 vCPUs (AMD EPYC).", "search over the ions' shapes, conformers and spins, with the learned potential OrbMol-v2, 3 runs (3 to 7 atoms): 16 to 37 s each on 4 vCPUs (AMD EPYC, Intel Xeon).", "ωB97X-D3(BJ) relaxations of a cation, with its vibrations, and its single points in four functionals and with spin–orbit coupling, in PySCF, 3 runs (3 to 7 atoms): 22 to 212 s each on 4 vCPUs (AMD EPYC).", "ωB97X-D3(BJ) relaxations of an anion, in PySCF (7 atoms): 209 s on 4 vCPUs (AMD EPYC).", "ωB97X-D3(BJ) relaxations of an anion, with its vibrations, and its single points in four functionals and with spin–orbit coupling, in PySCF, 2 runs (3 to 4 atoms): 26 to 73 s each on 4 vCPUs (AMD EPYC)."]}